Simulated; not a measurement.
{"formula": "NaPb2Cl5", "space_group": "Cmcm", "property": "relaxed structure and formation energy", "method": {"name": "r²SCAN+rVV10", "program": "dft"}, "notes": ["A learned potential took the relaxation's first steps, and DFT finished it. No distortion of lower symmetry was looked for, except any that an order of spins or orbitals brings, so the crystal may be unstable against one.", "The values with spin–orbit coupling rest on a further run, with no atom moved. All the others leave it out. In our tests on four compounds of Pb, formation energies lay 0.12 eV per atom below measured enthalpies on average without the coupling, and 0.03 below with it.", "The hull is built from a list of measured and predicted phases of these elements, in the same method. Most of those were relaxed by a learned potential and then loosely by DFT, which in a few left the potential's cell as it was.", "Without spin–orbit coupling, which lowers free atoms of Tl, Pb, Bi and Po, the cohesive energy is too high.", "A label such as Cl1 counts that element's sites, in the structure's order.", "The formation energy is relative to bcc Na, fcc Pb and Cl₂ molecules.", "Without spin–orbit coupling, the gap in r²SCAN+rVV10 of a halide of Tl or Pb is typically about 10% too narrow.", "With spin–orbit coupling a gap in r²SCAN+rVV10 is usually too narrow, so it needn't be nearer the real one than the gap without."], "structure": {"cell": {"a": 5.699, "b": 13.339, "c": 13.936}, "sites": [["Na", "4c", 0, 0.2107, 0.25], ["Pb", "8f", 0, 0.1439, 0.5642], ["Cl", "4c", 0, 0.7546, 0.25], ["Cl", "8f", 0, 0.0544, 0.1206], ["Cl", "8f", 0, 0.3235, 0.0738]], "relaxed_in": "r²SCAN+rVV10", "before_relaxation": {"source": "a calculated one from the Alexandria database", "space_group": "Cmcm", "cell": {"a": 5.708, "b": 13.91, "c": 14.192}, "sites": [["Na", "4c", 0, 0.2054, 0.25], ["Pb", "8f", 0, 0.1406, 0.564], ["Cl", "4c", 0, 0.7639, 0.25], ["Cl", "8f", 0, 0.0529, 0.1187], ["Cl", "8f", 0, 0.315, 0.0716]]}}, "values": {"formation_energy_eV_per_atom": -1.538, "energy_above_hull_meV_per_atom": 97, "cohesive_energy_eV_per_atom": 3.28, "band_gap_eV": 3.43, "gap_is_direct": true, "least_direct_gap_eV": 3.43, "density_g_per_cm3": 3.85, "volume_Å3_per_atom": 33.11, "magnetic_order": "none", "formation_energy_with_spin_orbit_eV_per_atom": -1.46, "band_gap_with_spin_orbit_eV": 2.84, "least_direct_gap_with_spin_orbit_eV": 2.84, "dimensions_of_bonding": 3, "is_polar": false, "nearest_neighbours_Å": {"Na–Cl": 2.76, "Pb–Cl": 2.76}, "neighbours": {"Na": "6 Cl (2 at 2.76, 2 at 2.88 and 2 at 2.91 Å)", "Pb": "6 Cl at 2.76 to 3.07 Å [PbCl₆ octahedron, uneven bonds, angles 76 to 101°]", "Cl1": "2 Na at 2.91 Å and 2 Pb at 2.92 Å", "Cl2": "1 Na at 2.76 Å and 2 Pb at 2.76 and 2.84 Å", "Cl3": "1 Na at 2.88 Å and 3 Pb (2 at 2.89 and 1 at 3.07 Å)"}, "lowest_mixture_of_other_formulas": [{"formula": "PbCl2", "space_group": "Pnma", "share_of_atoms": 0.75, "formation_energy_eV_per_atom": -1.464, "structure_is_from": "the Materials Project"}, {"formula": "NaCl", "space_group": "Fm-3m", "share_of_atoms": 0.25, "formation_energy_eV_per_atom": -2.147, "structure_is_from": "the Materials Project"}], "energy_above_that_mixture_meV_per_atom": 97}, "notes_on_the_results": {"notes": ["Through its 6 Cl, Na shares edges with 6 Pb, and corners with 2 Na (Na–Cl–Na 157°) and 2 Pb. Through its 6 Cl, Pb shares edges with 3 Na and 3 Pb, and corners with 1 Na and 3 Pb (Pb–Cl–Pb 125 to 162°).", "Another structure of this formula, one built by analogy in space group I4/mcm, lies 24 meV per atom below the crystal. That structure has a formation energy of −1.562 eV per atom and 25.6 Å³ per atom, and is listed with 16 atoms in its primitive cell. On its own mesh of k-points, that structure's gap is 4.0 eV in r²SCAN+rVV10.", "No moments survive from a start with parallel spins.", "The band gap is direct, at a point near k = (0.53, 0.01, 0). Here k is in the reciprocal axes of the conventional cell."], "on_the_method": {"known_error": "On compounds with a large volume per atom in our tests, it missed measured formation enthalpies by 0.06 eV per atom and volumes by 1.7% on average. Its competing phases and elements may have used any of our builds. Put on one zero, their energies agreed within 0.13 meV per atom in nine of ten, but about one magnetic run in fifty ended in another state."}}, "run_times": {"relaxation_and_ground_state": ["The learned potential PET-MAD, first guess at the structure, which DFT may not use (16 atoms): 11 s on 4 vCPUs (Intel Xeon).", "r²SCAN+rVV10 single point, 2 runs (16 atoms): 13 s (12 k-points) and 28 s (16 k-points, spin-polarised) on 4 vCPUs (Intel Xeon).", "r²SCAN+rVV10 single point (16 atoms, 80 k-points): 4 s on 16 vCPUs (AMD EPYC).", "r²SCAN+rVV10 relaxation (16 atoms, 16 k-points, 8 steps): 15 s on 16 vCPUs (Intel Xeon).", "r²SCAN+rVV10 single point with band energies, 3 runs (16 atoms, 16 k-points): from 6 s to 17 s (both of those: bands at 45 k-points) on 16 vCPUs, summing to 30 s.", "r²SCAN+rVV10+SOC single point with band energies, 2 runs (16 atoms, 12 k-points): 12 s (bands at 12 k-points) and 14 s (with a search for the band edges over many further k-points) on 16 vCPUs (Intel Xeon).", "Together these used 23 vCPU-minutes."]}}